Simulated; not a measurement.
{"formula": "W4Mo3", "space_group": "C2/m", "property": "optical response and colour of a metal", "method": {"name": "r²SCAN", "program": "dft", "known_error": "In our tests on 21 metals, its reflectance near 633 nm missed the measured one by 4 percentage points in the median, but by 19 to 28 in copper, TiN and AuAl₂, and in an earlier test by 38 in VN."}, "notes": ["The spectrum is that of independent particles, without local fields or spin–orbit coupling. The free electrons' damping isn't calculated, but taken as 0.1 eV. The transitions between bands are smeared by 0.1 eV, and their lifetimes, which would smooth peaks and dips, are left out.", "A reflectance is a flat surface's at normal incidence, and the colour is that of its mirror reflection in daylight. They and ε are means over polarisations. The film is free-standing and has that mean ε, and the sunlight is AM1.5G. The sphere is far smaller than the wavelength, and a value for a range is a mean over photon energy.", "The lowest plasmon is taken as the first energy at which ε₁ rises through zero with an ε₂ under 2, or under 5 if that zero is sharp. The strongest peak of energy loss can lie far higher. Over 8 eV ε₁ often grazes zero, so the plasmon can be many eV wide, and another zero could have counted. Its energy hasn't been tested against measurement."], "values": {"unscreened_plasma_energy_of_free_electrons_eV": 7.47, "least_unscreened_plasma_energy_over_polarisations_eV": 7.24, "polarisation_of_plasmon_and_onset": "none, as they are those of the mean ε", "lowest_plasmon_eV": 10.7, "interband_onset_eV": null, "reflectance_percent": {"450 nm": 55, "550 nm": 57, "633 nm": 57, "650 nm": 57}, "permittivity_at_633_nm": {"ε1": 5.0, "ε2": 29}, "interband_ε2": {"0.5 eV": 29, "0.75 eV": 28, "1 eV": 22, "1.25 eV": 18, "1.5 eV": 20, "2 eV": 29, "3 eV": 24, "5 eV": 26}, "colour_CIELAB": {"L*": 80, "a*": 0, "b*": 2, "C*": 2}, "sunlight_absorbed_by_an_opaque_piece_percent": 36, "daylight_through_a_10_nm_film_percent": 16, "width_of_hyperbolic_range_eV": 0.0, "absorption_of_a_small_sphere_in_water_um2_per_um3": {"400 to 700 nm": 9.6, "700 to 1350 nm": 5.1}, "mean_interband_ε2_from_800_to_2500_nm": 23}, "structure": {"cell": {"a": 9.483, "b": 4.469, "c": 5.244, "beta": 95.81}, "sites": [["W", "4i", 0.1431, 0, 0.5717], ["W", "4i", 0.4293, 0, 0.7147], ["Mo", "2a", 0, 0, 0], ["Mo", "4i", 0.2853, 0, 0.1432]], "relaxed_in": "r²SCAN", "starting_structure": "a calculated one from the Alexandria database"}, "ground_state": {"method": "r²SCAN", "program": "dft", "energy_above_hull_meV_per_atom": 5, "magnetic_order": "none"}, "notes_on_the_results": {"notes": ["The free electrons' plasma energy is 7.47 eV (7.6 at 32° from a, 7.6 along b and 7.2 at 26° from c). The mean ε₁ first rises through zero at 1.49 eV, but with an ε₂ of 21 that is too damped to count as a plasmon. The lowest zero that is sharp, or has little loss, is the plasmon at 10.70 eV.", "Up to 8 eV, the mean ε₂ of the transitions between bands has local peaks of 29 at 2.0 eV and 27 at 5.1 eV. It is already over 1 at 0.3 eV, the lowest energy that is looked at, so no onset is given. A clear window, in which it stays under 1 just above the plasmon, is looked for only where the plasmon lies under 5 eV.", "Between 0.5 and 5 eV, a small sphere of it in water absorbs with its most prominent peak at 1.44 eV, where its cross-section for each volume is 7.4 μm² per μm³ and ε is −2.1 + 21i for the polarisation that absorbs most. By 5 eV that cross-section has risen further, to 20. The sphere's plasmon needs ε₁ near −3.5 and a small ε₂.", "From 4.90 eV to 4.97 eV, ε₁ is negative for one polarisation and positive for another. But to count as hyperbolic it has to be larger in size than ε₂ in both, and no such range is 0.05 eV wide. Within that stretch it comes nearest at 4.94 eV, where ε is −0.78 + 25i along b and 0.70 + 26i at 22° from c."]}, "run_times": {"this_property": ["r²SCAN single point with independent-particle optics (7 atoms, 560 k-points, 280-point k-mesh for the optics, 120 bands, k·p interpolation between the k-points): 2.5 min on 4 vCPUs (Intel Xeon)."]}}